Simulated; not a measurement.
{"formula": "AuGeAs", "space_group": "C2", "property": "lattice thermal conductivity", "of": {"temperature_K": 600}, "method": {"name": "the phonons' Boltzmann equation with three-phonon, four-phonon and isotope scattering, and wave-like tunnelling between branches, on forces from r²SCAN", "program": "The DFT code, phono3py 4.13 and FourPhonon 1.3, with our own scripts for the force constants", "known_error": "In our test of r²SCAN near 300 K on 44 crystals that are bonded in three dimensions, it lay typically 13% above single crystals' measured values and 50% above polycrystals', and one in ten was off by a factor of 2."}, "notes": ["The crystal is taken as perfectly ordered, and any mixing of its elements on one kind of site, as in a solid solution, would usually lower the conductivity, and greatly if their masses differ widely.", "The conductivity is a mean over directions, for the perfect lattice as it is at 0 K, whether or not that survives to this temperature.", "The force constants were fitted to the forces in 244 randomly displaced supercells, with Born charges found by perturbation theory with r²SCAN.", "The strongest bonds set the cubic forces' share, which says little of a loosely held atom.", "The carriers' medians are weighted by the heat that each mode carries, and that of the free path needn't be the product of the other two. These medians follow whichever modes still carry the heat, so more scattering can raise them.", "The carriers' speed along a direction is only its part that way, and the figures that name no direction are of the mean.", "Branches are counted from the lowest at each wavevector.", "The phonons' mesh has 2,178 wavevectors, and a listed mode's share of the heat is that of all its equivalent wavevectors together. The modes nearest Γ also stand for the longer waves that the mesh misses, so their shares, and those of the lowest frequencies, depend on the mesh.", "Tunnelling between branches is in the conductivity, and is left out of the shares of the heat and of the medians.", "The grains' walls are taken to scatter every phonon. The values by axis within one grain include tunnelling.", "Wavevectors q are in the reciprocal axes of the conventional cell.", "The values leave out spin–orbit coupling."], "caution": "The crystal's structure or ground state is in some doubt; see the notes after the results.", "values": {"conductivity_W_per_m_K": 9.2, "conductivity_by_axis_W_per_m_K": {"a": 6.8, "b": 11, "c": 11}, "principal_conductivities_W_per_m_K": [5.5, 11, 11], "isotopically_pure_conductivity_W_per_m_K": 9.2, "conductivity_in_100_nm_grains_W_per_m_K": 4.9, "conductivity_by_axis_within_one_100_nm_grain_W_per_m_K": {"a": 3.7, "b": 5.8, "c": 6.4}, "frequency_below_which_heat_is_carried_in_100_nm_grains_cm-1": {"50%": 52, "90%": 105}, "percent_of_heat_by_the_lowest_three_branches_in_100_nm_grains": 75, "lattice_thermal_diffusivity_mm2_per_s": 4.9, "isochoric_heat_capacity_MJ_per_m3_K": 1.87, "heat_carriers": {"median_free_path_nm": 84, "median_speed_km_per_s": 1.9, "median_lifetime_ps": 37, "percent_of_heat_capacity_that_carries_half_the_heat": 1.4}, "heat_carriers_along_the_best_direction": {"median_speed_km_per_s": 1.5, "median_lifetime_ps": 32, "percent_of_heat_capacity_that_carries_half_the_heat": 1.2}, "heat_carriers_along_the_worst_direction": {"median_speed_km_per_s": 1.2, "median_lifetime_ps": 58, "percent_of_heat_capacity_that_carries_half_the_heat": 0.46}, "frequency_below_which_heat_is_carried_cm-1": {"50%": 41, "90%": 82}, "percent_of_heat_by_frequency_cm-1": {"0 to 20": 15, "20 to 40": 33, "40 to 60": 29, "60 to 80": 12, "80 to 100": 4, "100 to 120": 3, "over 120": 3}, "percent_of_heat_by_branch": {"1": 33, "2": 29, "3": 23, "4": 5, "5": 2, "6": 1, "7 to 18": 6}, "modes_that_carry_the_most_heat": [{"branch": 3, "at": "q = (0, 1/11, 0)", "equivalent_wavevectors": 2, "frequency_cm-1": 23, "speed_km_per_s": 4.8, "lifetime_ps": 150, "percent_of_heat": 1.9}, {"branch": 3, "at": "q = (1/9, 1/11, 0)", "equivalent_wavevectors": 4, "frequency_cm-1": 27, "speed_km_per_s": 4.2, "lifetime_ps": 100, "percent_of_heat": 1.8}, {"branch": 3, "at": "q = (1/9, 0, 0)", "equivalent_wavevectors": 2, "frequency_cm-1": 16, "speed_km_per_s": 2.9, "lifetime_ps": 340, "percent_of_heat": 1.6}, {"branch": 1, "at": "q = (0, 0, 1/11)", "equivalent_wavevectors": 2, "frequency_cm-1": 12, "speed_km_per_s": 2.3, "lifetime_ps": 430, "percent_of_heat": 1.4}, {"branch": 2, "at": "q = (0, 1/11, 1/11)", "equivalent_wavevectors": 4, "frequency_cm-1": 19, "speed_km_per_s": 2.8, "lifetime_ps": 160, "percent_of_heat": 1.3}, {"branch": 2, "at": "q = (1/9, 1/11, −1/11)", "equivalent_wavevectors": 4, "frequency_cm-1": 20, "speed_km_per_s": 2.8, "lifetime_ps": 160, "percent_of_heat": 1.2}, {"branch": 1, "at": "q = (0, 1/11, 1/11)", "equivalent_wavevectors": 4, "frequency_cm-1": 13, "speed_km_per_s": 1.9, "lifetime_ps": 330, "percent_of_heat": 1.2}, {"branch": 3, "at": "q = (0, 1/11, 1/11)", "equivalent_wavevectors": 4, "frequency_cm-1": 34, "speed_km_per_s": 4.7, "lifetime_ps": 49, "percent_of_heat": 1.0}], "heat_capacity_weighted_anharmonic_linewidth_percent_of_frequency": 1.1, "cubic_forces_at_classical_thermal_displacements_percent_of_harmonic": 21, "four_phonon_percent_of_heat_carrying_phonons_scattering": 14, "tunnelling_percent_of_conductivity": 1}, "structure": {"cell": {"a": 7.51, "b": 6.267, "c": 6.338, "beta": 118.85}, "sites": [["Au", "4c", 0.2486, 0, 0.2468], ["Ge", "4c", 0.1858, 0.3693, 0.0791], ["As", "4c", 0.1853, 0.1255, 0.5851]], "relaxed_in": "r²SCAN", "starting_structure": "a calculated one from the Materials Project"}, "ground_state": {"method": "r²SCAN", "program": "dft", "energy_above_hull_meV_per_atom": 36, "magnetic_order": "none"}, "notes_on_the_results": {"notes": ["The direction of the lowest principal value lies along the normal to b and c.", "The conductivity would be 17% higher without four-phonon scattering, and 1% lower in the relaxation-time approximation.", "Our own correction for the longest sound waves, which phono3py's mesh samples poorly, gives 9% of the conductivity.", "By the fitted force constants, the lowest optical mode at Γ is 67 cm⁻¹, with 96% of its kinetic energy on Au; and the lowest mode of the waves that double the cell, at the zone-boundary point q = (1, 0, 0), is 33 cm⁻¹, moving the atoms mostly along b, with 66% of its kinetic energy on Au, 17% on As and 17% on Ge. Under 40 cm⁻¹ the fit can be off by tens of cm⁻¹, and can hide a weak instability. A mode can be low because its atoms are heavy, so these shares needn't show which atom is held most loosely.", "A separate calculation of its harmonic spectrum, by frozen waves, found no imaginary mode at its own wavevectors.", "The remaining notes are on the crystal's structure and ground state.", "The crystal lies 36 meV per atom above another structure of this formula, one from our own calculations in space group Cc.", "In r²SCAN, a gap as narrow as this crystal's is often half the real one, or less."]}, "run_times": {"this_property": ["Drawing of randomly displaced supercells: 1 s on 4 vCPUs (Intel Xeon).", "r²SCAN single point, 242 runs: from 10 s (18 atoms, 48 k-points) to 50 s (30 atoms, 3×3×3 k-mesh) on 16 vCPUs (AMD EPYC), summing to 75 min.", "r²SCAN single point, 6 runs (18 atoms, 40 k-points): 33 to 37 s each on 4 vCPUs (AMD EPYC), summing to 3.5 min.", "r²SCAN DFPT permittivity and Born charges with their ground state (6 atoms, 300 k-points, 1,690-point k-mesh for the density and further k-points of its own for the field's response): 3.1 min on 16 vCPUs (AMD EPYC).", "phono3py and FourPhonon, phonon Boltzmann transport with three-phonon scattering and randomly sampled four-phonon processes, after a fit of force constants to given forces (6 atoms, 2,178 three-phonon q-points): 8.9 min on 16 vCPUs (AMD EPYC).", "Together these used 23 vCPU-hours."]}}